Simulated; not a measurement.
{"series": "Crystals of Mg2 with 2 ligands bound by 1 C, 2 ligands bound by 1 N to 2 metal atoms", "what_changes": "the ligands, or the crystal's form", "about": "These values are gathered from the members' own records, and the series may have further members that aren't given here. A pair of members is compared in the methods that have both. The methods disagree on it if two put it in opposite orders, each by more than any stated margin, and it's otherwise too close to tell if one is within that margin. Signs are counted likewise. A percentage is null where the mean size is within the margin. Agreement between methods doesn't show that they're right.", "quantities": [{"quantity": "the static energy of sublimation, in kJ/mol", "methods_and_checks": ["Plane-wave PAW DFT in VASP 6.6.1, at 520 eV, without spin–orbit coupling. rev-vdW-DF2 relaxed the crystal, with its cell and in its starting symmetry unless a mode at Γ proved clearly unstable, and the free molecule. r²SCAN-D4, r²SCAN+rVV10 and, in all but the dearest crystals, PBE0-D4 are single points on those structures. The compound is taken to stay this crystal and to evaporate whole: melting, other crystal forms, the loss of a ligand and decomposition weren't calculated, so a value doesn't show that it can be sublimed. In a check against measurements, rev-vdW-DF2 met our marks for enthalpies and temperatures, but missed our mark for changes between like compounds. They're mostly halides, carbonyls, cyclopentadienyls and β-diketonates, with no amide or alkoxide. Some vibrations, single points and gases' shapes were redone after its first scores. On 69 measured crystals the enthalpy's mean error was 13% in rev-vdW-DF2, 13% in r²SCAN-D4, 19% in r²SCAN+rVV10 and 11% in PBE0-D4, with biases of +8%, +3%, +17% and +3%. Part of that is the measurements', as two of one compound differ by 13% on average, in the 39 that have several. In rev-vdW-DF2 the change between 92 like pairs was off by 14 kJ/mol (81% of its mean size), with the right sign in 40 of the 53 changes of 10 kJ/mol or more. On 29, the kelvins at which a measured pressure is reached were off by 8%, 12%, 8% and 12%, in that order of methods, and the pressures by a mean 1.0, 1.6, 1.0 and 1.7 powers of ten. For the 16 metal-organics, hypothetical packings included, log10 of the calculated pressure over the measured one averaged +1.2, +1.9, +0.1 and +2.4, and 9 M(acac)3's entropies of sublimation were 12 to 20% too high, which r²SCAN+rVV10's high enthalpies offset. Hypothetical packings were off by 24% in 25 enthalpies and 15% in 6 temperatures, in rev-vdW-DF2. The worst temperature, ZrBr4's, was off by -44%."], "members": [{"member": "Mg2(NiPr2)2(tBu)2 (NiPr2 is CC(C)[N-]C(C)C; tBu is C[C-](C)C) in P2_1/c, COD 7008325", "rev-vdW-DF2": 136.5, "r²SCAN-D4": 119.4, "r²SCAN+rVV10": 140.3, "PBE0-D4": 107.8}, {"member": "Mg2(hmds)2(C4H9)2 (hmds is C[Si](C)(C)[N-][Si](C)(C)C; C4H9 is [CH2-]CCC) in C2/c, COD 7026769", "rev-vdW-DF2": 154.1, "r²SCAN-D4": 131.9, "r²SCAN+rVV10": 151.5, "PBE0-D4": 127.2}], "agreement": {"margin": 2.0, "all methods": {"on_each_member's_sign": {"agree": 2, "disagree": 0}, "on_each_pair's_order": {"agree": 1, "disagree": 0}}, "r²SCAN-D4 against rev-vdW-DF2": {"on_each_member's_sign": {"agree": 2, "disagree": 0}, "on_each_pair's_order": {"agree": 1, "disagree": 0}, "mean_difference": -19.6, "mean_absolute_difference_as_percent_of_the_mean_size": 13.5, "mean_absolute_difference_in_changes_between_members_as_percent_of_their_mean_size": 29.0}, "r²SCAN+rVV10 against rev-vdW-DF2": {"on_each_member's_sign": {"agree": 2, "disagree": 0}, "on_each_pair's_order": {"agree": 1, "disagree": 0}, "mean_difference": 0.6, "mean_absolute_difference_as_percent_of_the_mean_size": 2.2, "mean_absolute_difference_in_changes_between_members_as_percent_of_their_mean_size": 36.4}, "PBE0-D4 against rev-vdW-DF2": {"on_each_member's_sign": {"agree": 2, "disagree": 0}, "on_each_pair's_order": {"agree": 1, "disagree": 0}, "mean_difference": -27.8, "mean_absolute_difference_as_percent_of_the_mean_size": 19.1, "mean_absolute_difference_in_changes_between_members_as_percent_of_their_mean_size": 10.2}}}]}